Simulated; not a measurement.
{"formula": "Ir2Cu", "space_group": "P-3m1", "property": "electric field gradients and quadrupole couplings", "method": {"name": "r²SCAN", "program": "dft", "known_error": "These runs use's own PAW data, which differ from the ground state's."}, "notes": ["The gradients are for atoms at rest. Vzz is the tensor's principal value of largest size. A coupling is the size of eQVzz/h, for the isotope's tabulated quadrupole moment Q (Stone, IAEA, INDC(NDS)-0833, 2021).", "Spin–orbit coupling is left out, which can move the gradients at and beside Ir. In our tests it moved some heavy elements' by next to nothing, and Bi's in Bi₂Se₃ by over half."], "caution": "Some of these results are doubtful; see the notes after them.", "structure": {"cell": {"a": 2.693, "c": 6.442}, "sites": [["Ir", "2d", "1/3", "2/3", 0.3303], ["Cu", "1a", 0, 0, 0]], "relaxed_in": "r²SCAN", "starting_structure": "a calculated one from the Alexandria database"}, "values": {"sites": {"Ir": {"Vzz_1e21_V_per_m2": 2.58, "asymmetry": 0.0, "Vzz_axis": "along c", "isotope": "191Ir", "quadrupole_coupling_size_MHz": 51.0, "highest_NQR_line_MHz": 25.5}, "Cu": {"Vzz_1e21_V_per_m2": -2.3, "asymmetry": 0.0, "isotope": "63Cu", "quadrupole_coupling_size_MHz": 12.2, "highest_NQR_line_MHz": 6.11}}}, "ground_state": {"method": "r²SCAN", "program": "dft", "energy_above_hull_meV_per_atom": 63, "magnetic_order": "none"}, "notes_on_the_results": {"notes": ["At Ir, a coarser mesh of k-points changes the gradient by 16%.", "By Löwdin's projections in the DFT code, Ir's d orbitals hold 7.93 electrons, and dxy + dx²−y² − (dxz + dyz)/2 − dz² is −0.13, with z along the axis of Vzz. These counts move charge from anions to cations, so they compare only between sites with like neighbours, and to about 0.03 electron. A positive imbalance makes Vzz more positive, but uneven p orbitals, which aren't counted, often outweigh it.", "The gradient at Ir is less sure than the known error says.", "At Cu, a coarser mesh of k-points may change the gradient by up to a quarter, or by 0.04 × 10²¹ V/m² where it is small."]}, "run_times": {"this_property": ["r²SCAN single point with electric field gradients (3 atoms, 24,696 k-points): 1.9 min on 4 vCPUs (Intel Xeon).", "r²SCAN single point with electric field gradients on a coarser k-mesh as a check (3 atoms, 11,700 k-points): 92 s on 4 vCPUs (Intel Xeon).", "r²SCAN single point (3 atoms, 6,468 k-points): 22 s on 4 vCPUs (Intel Xeon).", "Together these used 15 vCPU-minutes."]}}